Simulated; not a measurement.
{"formula": "Cs2WBr4F2", "space_group": "C2/m", "property": "altermagnetism and spin splitting", "method": {"name": "r²SCAN+U+rVV10 (U = 3 eV on W)", "program": "dft", "known_error": "Its classing of a given order agreed with a second analysis for all 137 antiferromagnets in our tests, so it is as sure as the calculated order and structure."}, "notes": ["The values leave out spin–orbit coupling.", "The remaining notes are on the crystal's structure and ground state.", "The magnetic orders were compared without spin–orbit coupling, which is strong on W, and can change which is lowest.", "r²SCAN+U+rVV10 can choose the wrong magnetic order, or give one to a crystal that really has none."], "caution": "The crystal's structure or ground state is in some doubt; see the notes after the results.", "structure": {"cell": {"a": 12.128, "b": 7.496, "c": 6.056, "beta": 103.25}, "sites": [["Cs", "4i", 0.3286, 0, 0.6623], ["W", "2a", 0, 0, 0], ["Br", "8j", 0.0948, 0.2434, 0.8083], ["F", "4i", 0.1307, 0, 0.2544]], "relaxed_in": "r²SCAN+U+rVV10 (U = 3 eV on W)", "starting_structure": "a calculated one from the Alexandria database"}, "values": {"is_altermagnet": false, "largest_spin_moment_within_a_sphere_μB": 0.87}, "ground_state": {"method": "r²SCAN+U+rVV10", "program": "dft", "energy_above_hull_meV_per_atom": 27, "magnetic_order": "antiferromagnetic"}, "notes_on_the_results": {"notes": ["In the calculated order, spins are opposed in all of the W–W pairs at 6.06 Å and in half at 7.13 Å. The real crystal's pattern can be another.", "It isn't an altermagnet, since a translation takes one spin's atoms to the other's, which makes the two spins' bands the same at every k-point. None of the orders that were searched is one.", "The remaining notes are on the crystal's structure and ground state.", "The gap in r²SCAN+U+rVV10 may be too narrow, but a U on Mo or W can also open a gap in a crystal that is really a metal."]}}